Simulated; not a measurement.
{"formula": "BiPO4", "space_group": "P2_1/m", "property": "relaxed structure and formation energy", "method": {"name": "r²SCAN", "program": "dft", "known_error": "On oxides and halides in our tests, it missed measured formation enthalpies by 0.07 eV per atom and volumes by 1% on average. Its competing phases and elements may have used any of our builds. Put on one zero, their energies agreed within 0.13 meV per atom in nine of ten, but about one magnetic run in fifty ended in another state."}, "notes": ["A learned potential took the relaxation's first steps, and DFT finished it. No distortion of lower symmetry was looked for, except any that an order of spins or orbitals brings, so the crystal may be unstable against one.", "The values with spin–orbit coupling rest on a further run, with no atom moved. All the others leave it out. In our tests on four compounds of Pb, formation energies lay 0.12 eV per atom below measured enthalpies on average without the coupling, and 0.03 below with it.", "The hull is built from a list of measured and predicted phases of these elements, in the same method. Most of those were relaxed by a learned potential and then loosely by DFT, which in a few left the potential's cell as it was.", "Without spin–orbit coupling, which lowers free atoms of Tl, Pb, Bi and Po, the cohesive energy is too high.", "A label such as O1 counts that element's sites, in the structure's order.", "The formation energy is relative to rhombohedral Bi, black P (measured enthalpies usually start from red P or else from white P, which lies higher) and O₂ molecules.", "With spin–orbit coupling a gap in r²SCAN is usually too narrow, so it needn't be nearer the real one than the gap without."], "values": {"formation_energy_eV_per_atom": -2.091, "energy_above_hull_meV_per_atom": 0, "cohesive_energy_eV_per_atom": 4.93, "band_gap_eV": 4.54, "gap_is_direct": false, "least_direct_gap_eV": 4.79, "density_g_per_cm3": 6.2, "volume_Å3_per_atom": 13.58, "magnetic_order": "none", "formation_energy_with_spin_orbit_eV_per_atom": -1.998, "band_gap_with_spin_orbit_eV": 3.89, "least_direct_gap_with_spin_orbit_eV": 3.99, "dimensions_of_bonding": 3, "is_polar": false, "nearest_neighbours_Å": {"P–O": 1.53, "Bi–O": 2.18}, "neighbours": {"Bi": "8 O (6 at 2.18 to 2.50 and 2 at 2.88 to 2.89 Å)", "P": "4 O (1 at 1.53, 2 at 1.54 and 1 at 1.55 Å)", "O1": "1 P at 1.53 Å and 2 Bi at 2.36 and 2.89 Å", "O2": "1 P at 1.55 Å and 2 Bi at 2.18 and 2.88 Å", "O3": "1 P at 1.54 Å and 2 Bi at 2.37 and 2.50 Å"}, "shortest_distances_of_other_pairs_Å": {"Bi–P": 3.15}, "lowest_mixture_of_other_formulas": [{"formula": "Bi2P4O13", "space_group": "C2/c", "share_of_atoms": 0.633, "formation_energy_eV_per_atom": -2.153, "structure_is_from": "the Materials Project"}, {"formula": "Bi3O3(PO4)", "space_group": "C2/m", "share_of_atoms": 0.367, "formation_energy_eV_per_atom": -1.736, "structure_is_by_analogy": true}], "energy_above_that_mixture_meV_per_atom": -90}, "measured": ["Measured at an unlisted temperature: a = 4.709 Å, b = 7.073 Å, c = 4.871 Å and β = 96.24° (Comptes Rendus Hebdomadaires des Seances de l'Academie des Sciences, Serie 2 300, 849, 1985; COD 1007149). The relaxed volume is 1.0% larger. In the measured cell, the relaxed fractional coordinates put every atom within 0.03 Å of its measured place.", "The measured optical gap is 4.2 eV, from a Tauc plot for an indirect gap, at an unstated temperature, by diffuse reflectance, on a powder, taken here to be of the form with space group P2_1/m (Pan et al., Catalysis Science & Technology, 2011).", "Measured: band gap 4.54 eV (powder, diffuse reflectance).", "Measured: density 6.323 g/cm³.", "Measured on BiPO4 (monoclinic, P21/c): formation enthalpy -1173 kJ/mol.", "Measured: volume 13.44 Å³/atom (diffraction)."], "structure": {"cell": {"a": 4.729, "b": 7.104, "c": 4.883, "beta": 96.69}, "sites": [["Bi", "2e", 0.1628, 0.25, 0.1396], ["P", "2e", 0.6934, 0.25, 0.6258], ["O", "2e", 0.3676, 0.25, 0.6048], ["O", "2e", 0.764, 0.25, 0.3238], ["O", "4f", 0.174, 0.5801, 0.2095]], "relaxed_in": "r²SCAN", "before_relaxation": {"source": "a measured one from the Crystallography Open Database", "space_group": "P2_1/m", "cell": {"a": 4.709, "b": 7.073, "c": 4.871, "beta": 96.24}, "sites": [["Bi", "2e", 0.1675, 0.25, 0.1434], ["P", "2e", 0.6958, 0.25, 0.6264], ["O", "2e", 0.368, 0.25, 0.599], ["O", "2e", 0.77, 0.25, 0.322], ["O", "4f", 0.174, 0.579, 0.208]]}}, "notes_on_the_results": {"notes": ["Through its 8 O, Bi shares edges with 2 Bi and 2 P, and corners with 4 Bi and 4 P. Through its 4 O, P shares edges with 2 Bi, and corners with 4 Bi.", "Another structure of this formula, one from the Materials Project in space group P2_1/c, lies 2 meV per atom above the crystal, which counts as a tie, and its volume is about 9% smaller.", "No moments survive from a start with parallel spins.", "The band gap is indirect, from the zone-boundary point k = (0, 0.5, 0.5) to the zone-boundary point k = (0, 0, 0.5). The least direct gap lies at the zone-boundary point k = (0, 0, 0.5). Here k is in the reciprocal axes of the conventional cell.", "Without spin–orbit coupling, a wide gap in r²SCAN of an oxide of Bi is typically within about 10% of the measured edge of absorption."]}, "run_times": {"relaxation_and_ground_state": ["r²SCAN single point, 3 runs (12 atoms): from 4 s (36 k-points) to 16 s (60 k-points, spin-polarised) on 4 vCPUs (AMD EPYC), summing to 33 s.", "r²SCAN relaxation (12 atoms, 60 k-points, 7 steps): 13 s on 4 vCPUs (AMD EPYC).", "r²SCAN single point with band energies (12 atoms, 60 k-points, bands at 130 k-points): 8 s on 16 vCPUs (AMD EPYC).", "r²SCAN single point with band energies, 2 runs (12 atoms, 60 k-points): 7 s (bands at 15 k-points) and 9 s (bands at 51 k-points) on 4 vCPUs (AMD EPYC).", "r²SCAN+SOC single point with band energies, 2 runs (12 atoms, 36 k-points): 6 s (bands at 13 k-points) and 8 s (with a search for the band edges over many further k-points) on 16 vCPUs (AMD EPYC).", "Together these used 10 vCPU-minutes."]}}